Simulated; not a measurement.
{"material": "amorphous SiO₂/largely crystalline HfO₂ with an oxide layer of 75% Mg and 25% Ga", "family": "dipole layers between amorphous silica and largely crystalline hafnia", "design": {"dopant": "Ga", "codopant": "Mg", "share": 75}, "added_cations_1e14_per_cm2": {"Ga": 1.81, "Mg": 5.44}, "method": "Learned potentials made this structure. NEP89 quenched the two films, and PET-MAD relaxed them, and then, with every mass set to 25 u, melted the middle of the stack at 5000 K, held it at 3200 K for 4.5 ps, cooled it to 1400 K in 9 ps and then to 100 K, and relaxed it. r²SCAN at 500 eV (PAW, Γ point, dipole correction) then relaxed it for up to 12 steps, towards 0.12 eV/Å. Atoms tagged 0 stayed where the potentials put them, and those tagged 2 moved as one body. The undoped stacks' and crystalline oxides' values were calculated beforehand in the DFT code, with the same PAW files. A threshold shift is the vacuum step of a blank, which is the same stack with a layer of HfO₂, less this stack's.", "check_against_measurements": "This method missed its check: for six elements, differences between mean shifts were 0.32 V off, where 0.25 was allowed and predicting no change gives 0.44. That supports a large change's direction, and not its size. The other quantities are unchecked. No measured shift was compared for Ga.", "limits": "There is no silicon channel, gate metal or fixed charge, and the layer was put at the interface by hand. The potentials have no explicit long-range electrostatics. PET-MAD's energies favour large dipoles more than r²SCAN's do, so it probably exaggerates differences between layers. The slab's free faces can set its gap. The melt's height is fixed by an assumed volume for each oxide, which the added thickness mostly repeats.", "note": "This is one small glass. Its step scatters from glass to glass by 0.6 to 1.2 V, depending on the layer, so only the mean of many is a prediction. A state's shares are as the DFT code divides it among the atoms, and another division would give other shares.", "zero_of_the_shifts": "The blank only adds HfO₂ to HfO₂, which should shift nothing, yet its vacuum step lies 0.26 ± 0.05 V from that of the stack with no layer, for an unknown cause. So the zero of these shifts is unsure by about that much, and those from the blank were mostly more negative than the measured ones. This layer's mean shift is negative from the blank and positive from the stack with no layer, so the calculation doesn't show which way it moves a threshold.", "threshold_shift_of_all_cells_V": {"mean": -0.257, "standard_error": 0.077, "cells": 128, "mean_from_the_stack_with_no_layer": 0.007}, "r2SCAN": {"vacuum_step_hafnia_less_silica_eV": -0.061, "slab_gap_eV": 2.17, "highest_filled_state_shares": {"O": 0.93, "Si": 0.01, "Hf": 0.05, "Mg": 0.01, "Ga": 0.0}, "lowest_empty_state_shares": {"O": 0.48, "Si": 0.52, "Hf": 0.0, "Mg": 0.0, "Ga": 0.0}, "threshold_shift_V": -1.532, "largest_force_left_eV_per_angstrom": 0.116, "dopants": {"Ga": {"effective_coordination_number": 4.39, "oxygen_bond_angstrom": 1.886, "share_of_its_oxygens_on_Si": 0.25, "share_of_its_oxygens_on_Hf": 0.62}, "Mg": {"effective_coordination_number": 4.6, "oxygen_bond_angstrom": 2.021, "share_of_its_oxygens_on_Si": 0.3, "share_of_its_oxygens_on_Hf": 0.83}}, "Si_O_Si_bridges": 41, "oxygens_on_one_Si": 13, "O_O_bonds": 0}, "structure_from_the_learned_potentials": {"cell_angstrom": [10.5, 10.5, 28.0], "elements": "O O O Si O O Si O O Si Si Si O O Si Si O Si O Si O Si Si Si O O Si O Si O O O Si Si O O Si O O Si O O Si O O O O O O O O O O Si O Si Si O O Si O O O O O O O O Si O O O O O O O Hf Hf Hf Hf Hf Hf O Hf O Hf O O O O Hf O Hf O O O Hf O O Hf O O O O O O Hf Hf O O O O Hf Hf O O O O O O O O O O Hf O O O O O Hf Hf Hf Hf O Hf O Hf O O O O O Hf O O Mg Mg O Mg O Ga Mg O O O O Ga Mg Mg O", "tags": "10010000100000111011110111110010001010000100001011110011000110000111010121122221211111121222112222112211111121212121211121222121221122221212122111111111111111111", "positions_angstrom": [[0.974, 9.806, 12.797], [1.394, 6.51, 7.359], [8.62, 4.161, 5.102], [0.386, 6.357, 10.854], [8.257, 10.079, 8.642], [5.277, 7.773, 5.574], [3.845, 8.242, 6.142], [9.301, 0.424, 6.54], [5.252, 8.561, 9.82], [4.896, 7.31, 8.852], [1.675, 0.043, 8.727], [8.517, 4.153, 8.23], [9.757, 8.275, 7.273], [2.667, 0.768, 7.69], [8.455, 10.184, 10.283], [5.837, 1.071, 11.352], [6.006, 1.661, 12.782], [6.628, 7.547, 6.428], [4.333, 6.096, 9.734], [0.859, 0.382, 11.594], [4.699, 10.397, 11.493], [7.471, 7.659, 11.968], [4.367, 3.67, 6.144], [4.806, 8.775, 11.358], [9.851, 0.275, 10.902], [9.924, 5.1, 11.125], [8.312, 4.84, 11.254], [0.267, 7.36, 12.067], [2.022, 5.938, 5.977], [6.277, 7.185, 7.994], [8.25, 8.77, 11.052], [3.202, 4.806, 6.01], [3.911, 0.792, 6.68], [8.727, 9.536, 7.191], [5.225, 2.222, 10.201], [3.847, 7.892, 7.746], [8.232, 9.486, 15.612], [3.892, 2.138, 5.722], [4.679, 3.568, 7.734], [0.535, 7.675, 8.08], [0.061, 2.708, 6.271], [7.964, 3.888, 12.452], [7.195, 4.681, 5.772], [7.486, 8.92, 6.36], [1.434, 8.998, 8.324], [0.747, 5.16, 5.26], [8.267, 7.46, 13.347], [3.81, 9.864, 5.899], [10.464, 7.094, 9.458], [7.201, 0.643, 10.641], [5.995, 8.251, 12.33], [1.27, 1.776, 12.344], [7.202, 4.192, 7.31], [10.064, 4.243, 5.921], [7.432, 6.244, 11.239], [3.402, 6.241, 11.112], [5.148, 2.332, 8.662], [7.341, 6.294, 5.711], [0.371, 0.977, 8.526], [1.865, 2.174, 13.836], [1.929, 0.154, 10.33], [2.702, 7.331, 5.387], [9.688, 4.899, 7.373], [8.979, 2.593, 8.346], [5.714, 4.137, 5.294], [1.916, 5.864, 10.645], [3.91, 5.256, 12.244], [7.959, 4.432, 9.689], [9.943, 1.676, 7.395], [3.506, 7.83, 11.577], [5.21, 1.019, 7.676], [3.508, 2.299, 13.835], [9.976, 0.975, 22.898], [6.892, 7.469, 18.535], [6.772, 2.299, 18.38], [1.226, 3.368, 20.882], [2.979, 4.785, 21.364], [1.226, 2.123, 22.47], [8.232, 7.367, 22.473], [1.045, 3.434, 18.731], [6.478, 4.786, 21.363], [8.281, 3.661, 18.622], [6.172, 1.62, 15.494], [8.279, 8.869, 18.778], [1.667, 7.16, 17.524], [6.153, 0.728, 17.21], [4.637, 9.752, 17.151], [8.238, 8.617, 20.891], [3.346, 5.9, 15.277], [1.228, 5.896, 21.083], [9.979, 10.032, 21.376], [1.23, 8.617, 20.89], [10.485, 1.138, 16.708], [9.982, 4.645, 19.285], [9.982, 8.664, 22.853], [2.978, 8.666, 22.846], [8.228, 2.12, 22.468], [2.976, 3.418, 22.838], [4.423, 7.19, 17.545], [6.285, 5.935, 17.46], [9.977, 3.416, 22.844], [4.727, 0.647, 21.079], [10.017, 9.918, 19.321], [6.549, 9.995, 19.149], [6.267, 6.801, 15.645], [2.953, 4.38, 19.13], [4.926, 8.327, 15.757], [3.934, 4.423, 14.025], [4.73, 5.9, 21.075], [9.944, 5.759, 15.312], [6.475, 3.417, 22.834], [1.235, 9.897, 17.029], [2.976, 10.034, 21.372], [4.905, 3.284, 18.779], [2.983, 6.223, 22.892], [6.454, 4.679, 19.273], [8.23, 0.644, 21.084], [7.913, 4.848, 17.057], [6.607, 9.495, 15.584], [1.616, 1.816, 17.755], [2.977, 0.977, 22.894], [4.404, 1.63, 17.902], [1.225, 0.645, 21.085], [4.725, 3.373, 20.88], [6.477, 10.034, 21.372], [2.913, 9.636, 19.251], [6.479, 6.223, 22.891], [1.319, 4.461, 16.989], [8.233, 3.368, 20.882], [8.23, 5.896, 21.08], [10.097, 8.462, 13.544], [2.992, 5.69, 17.191], [4.726, 2.123, 22.464], [4.731, 7.37, 22.47], [9.978, 6.222, 22.896], [9.979, 4.783, 21.368], [9.088, 10.124, 14.415], [1.229, 7.368, 22.474], [1.567, 3.75, 14.175], [6.48, 8.665, 22.844], [3.919, 9.534, 14.518], [4.729, 8.622, 20.888], [6.475, 0.977, 22.892], [1.101, 8.758, 18.696], [1.452, 1.09, 14.983], [9.832, 7.694, 18.122], [4.867, 8.696, 18.888], [6.993, 2.937, 13.899], [0.857, 8.117, 14.977], [2.96, 0.367, 17.695], [8.501, 10.348, 17.031], [0.006, 7.177, 16.412], [1.98, 9.701, 14.727], [5.763, 4.33, 14.359], [8.788, 7.981, 15.796], [9.823, 2.615, 15.58], [4.755, 4.531, 17.243], [0.257, 4.159, 15.428], [8.03, 6.256, 14.967], [4.859, 0.856, 14.199], [9.742, 2.307, 18.252]]}, "structure_after_r2SCAN": {"cell_angstrom": [10.5, 10.5, 28.0], "elements": "O O O Si O O Si O O Si Si Si O O Si Si O Si O Si O Si Si Si O O Si O Si O O O Si Si O O Si O O Si O O Si O O O O O O O O O O Si O Si Si O O Si O O O O O O O O Si O O O O O O O Hf Hf Hf Hf Hf Hf O Hf O Hf O O O O Hf O Hf O O O Hf O O Hf O O O O O O Hf Hf O O O O Hf Hf O O O O O O O O O O Hf O O O O O Hf Hf Hf Hf O Hf O Hf O O O O O Hf O O Mg Mg O Mg O Ga Mg O O O O Ga Mg Mg O", "tags": "10010000100000111011110111110010001010000100001011110011000110000111010121122221211111121222112222112211111121212121211121222121221122221212122111111111111111111", "positions_angstrom": [[0.941, 10.033, 12.809], [1.394, 6.51, 7.359], [8.62, 4.161, 5.102], [0.359, 6.503, 10.893], [8.257, 10.079, 8.642], [5.277, 7.773, 5.574], [3.845, 8.242, 6.142], [9.301, 0.424, 6.54], [5.27, 8.57, 9.798], [4.896, 7.31, 8.852], [1.675, 0.043, 8.727], [8.517, 4.153, 8.23], [9.757, 8.275, 7.273], [2.667, 0.768, 7.69], [8.464, 10.262, 10.275], [5.85, 1.155, 11.334], [5.966, 1.812, 12.738], [6.628, 7.547, 6.428], [4.273, 6.118, 9.701], [0.852, 0.542, 11.564], [4.716, 10.482, 11.392], [7.443, 7.759, 11.947], [4.367, 3.67, 6.144], [4.795, 8.859, 11.316], [9.849, 0.39, 10.865], [9.863, 5.299, 11.236], [8.266, 4.986, 11.232], [0.314, 7.595, 12.027], [2.022, 5.938, 5.977], [6.277, 7.185, 7.994], [8.243, 8.86, 11.044], [3.202, 4.806, 6.01], [3.911, 0.792, 6.68], [8.727, 9.536, 7.191], [5.256, 2.301, 10.194], [3.847, 7.892, 7.746], [8.188, 9.913, 15.402], [3.892, 2.138, 5.722], [4.679, 3.568, 7.734], [0.535, 7.675, 8.08], [0.061, 2.708, 6.271], [7.9, 3.99, 12.373], [7.195, 4.681, 5.772], [7.486, 8.92, 6.36], [1.434, 8.998, 8.324], [0.747, 5.16, 5.26], [8.277, 7.54, 13.289], [3.81, 9.864, 5.899], [10.428, 7.126, 9.447], [7.22, 0.737, 10.625], [5.971, 8.365, 12.317], [1.279, 1.993, 12.204], [7.202, 4.192, 7.31], [10.064, 4.243, 5.921], [7.346, 6.362, 11.176], [3.361, 6.336, 11.076], [5.148, 2.332, 8.662], [7.341, 6.294, 5.711], [0.371, 0.977, 8.526], [1.792, 2.544, 13.685], [1.926, 0.2, 10.323], [2.702, 7.331, 5.387], [9.688, 4.899, 7.373], [8.979, 2.593, 8.346], [5.714, 4.137, 5.294], [1.865, 5.951, 10.668], [3.936, 5.368, 12.177], [8.015, 4.527, 9.67], [9.943, 1.676, 7.395], [3.484, 7.928, 11.516], [5.21, 1.019, 7.676], [3.44, 2.653, 13.802], [9.978, 1.672, 22.728], [6.802, 8.172, 18.368], [6.756, 2.955, 18.221], [1.229, 4.065, 20.712], [2.981, 5.482, 21.193], [1.229, 2.82, 22.3], [8.234, 8.064, 22.303], [1.021, 4.022, 18.586], [6.481, 5.484, 21.192], [8.282, 4.312, 18.468], [6.138, 2.096, 15.38], [8.279, 9.497, 18.616], [1.612, 7.652, 17.521], [6.134, 1.328, 17.137], [4.648, 10.35, 16.991], [8.24, 9.314, 20.72], [3.265, 6.302, 15.127], [1.23, 6.593, 20.913], [9.981, 10.729, 21.206], [1.232, 9.314, 20.72], [10.444, 1.661, 16.661], [9.984, 5.297, 19.1], [9.984, 9.361, 22.682], [2.98, 9.363, 22.676], [8.23, 2.818, 22.298], [2.978, 4.115, 22.668], [4.357, 7.773, 17.392], [6.22, 6.57, 17.361], [9.979, 4.114, 22.673], [4.729, 1.344, 20.909], [10.024, 10.581, 19.111], [6.571, 10.678, 18.987], [6.189, 7.291, 15.503], [2.936, 5.001, 18.962], [4.906, 8.862, 15.616], [3.93, 4.749, 14.02], [4.732, 6.597, 20.905], [9.952, 6.228, 15.2], [6.478, 4.114, 22.664], [1.25, 10.421, 16.868], [2.978, 10.731, 21.202], [4.901, 3.9, 18.635], [2.985, 6.92, 22.721], [6.447, 5.334, 19.115], [8.232, 1.341, 20.914], [7.878, 5.509, 16.899], [6.572, 9.973, 15.342], [1.573, 2.35, 17.681], [2.98, 1.674, 22.724], [4.382, 2.241, 17.776], [1.228, 1.342, 20.915], [4.727, 4.07, 20.709], [6.48, 10.732, 21.201], [2.911, 10.26, 19.087], [6.482, 6.92, 22.72], [1.323, 4.949, 16.804], [8.236, 4.065, 20.712], [8.232, 6.594, 20.909], [10.07, 8.634, 13.533], [2.952, 6.232, 17.048], [4.728, 2.82, 22.294], [4.733, 8.067, 22.299], [9.981, 6.919, 22.725], [9.982, 5.48, 21.197], [8.995, 10.371, 14.097], [1.232, 8.066, 22.304], [1.462, 4.126, 13.94], [6.483, 9.362, 22.673], [3.797, 9.974, 14.412], [4.731, 9.319, 20.717], [6.478, 1.674, 22.722], [1.106, 9.345, 18.563], [1.309, 1.546, 14.875], [9.79, 8.272, 18.049], [4.86, 9.314, 18.727], [6.904, 3.208, 13.821], [0.843, 8.487, 14.988], [2.956, 0.958, 17.526], [8.498, 10.851, 16.782], [-0.055, 7.607, 16.401], [1.849, 10.134, 14.725], [5.761, 4.686, 14.299], [8.732, 8.41, 15.692], [9.749, 3.116, 15.527], [4.744, 5.12, 17.098], [0.251, 4.607, 15.253], [7.972, 6.561, 15.006], [4.788, 1.228, 14.178], [9.708, 2.92, 18.162]]}, "run_times": ["melt and quench of 2 cells with the learned potential PET-MAD, 64 runs (161 atoms): 2,047 to 5,762 s each on 4 vCPUs (AMD EPYC, Intel Xeon).", "r²SCAN relaxation, 128 runs (161 atoms): 95 to 1,109 s each on 16 vCPUs (AMD EPYC, Intel Xeon).", "HSE06 single point, 4 runs (161 atoms): 437 to 727 s each on 16 vCPUs (AMD EPYC, Intel Xeon)."]}